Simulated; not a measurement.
{"formula": "La3Ge2", "space_group": "P4/mbm", "property": "orbital make-up of the electronic states", "method": {"name": "r²SCAN, with Löwdin's projections of the states", "program": "our DFT code", "known_error": "In our tests on 61 crystals, our DFT code and VASP agreed within 0.05 eV on a centre and 1 point on a share nine times in ten, but another choice of orbitals often changes a share by 10 to 60% of itself, and typically moves a centre by 0.1 eV, or by 0.3 for an early metal's d and 0.7 for a metal's p."}, "notes": ["Our DFT code projects the states on free atoms' orbitals, made orthogonal by Löwdin's method, and our own script averages over energy, so counts and shares are approximate.", "A shell's centre is the mean energy of the middle 80% of its filled states, over all its element's atoms, and its marks are the means around their 10% and 90% points. Its count includes its share of the bonds, so a formally empty shell has one too.", "Energies are from the Fermi level, and states are counted down to −12 eV, or −17 for La 5d, Ge 4s and Ge 4p. A shell may have gaps between its marks, so its centre is a mean and needn't be a level. Weight in a distant band can pull a mark far out, and the centre too.", "Densities of states are of both spins, and are converged to about 5%, except beside narrow peaks and in dips. Those at the Fermi level are averaged over about 0.1 eV, so beside a steep edge they take in its tail.", "The rest of the states lies in shells that aren't named, such as most elements' outer s, or in no orbital, as between the atoms. Most metals' empty p shells aren't projected on, so their neighbours' counts and shares take in part of that weight.", "The d shell of La is wide enough to take in part of the neighbours' states, so its weight in the filled states and at the Fermi level can be too high.", "The f shell of La is empty in the free atom, so its count is mixed in from other states, and its weight in the filled states and at the Fermi level depends much on the projection."], "caution": "The crystal's structure or ground state is in some doubt; see the notes after the results.", "structure": {"cell": {"a": 8.066, "c": 4.47}, "sites": [["La", "2a", 0, 0, 0], ["La", "4h", 0.1733, 0.6733, 0.5], ["Ge", "4g", 0.3838, 0.8838, 0]], "relaxed_in": "r²SCAN", "starting_structure": "a calculated one from the Alexandria database"}, "values": {"filled_shells": {"La 5d": {"electrons_per_atom": 2.1, "centre_eV": -1.47, "lower_mark_eV": -5.5, "upper_mark_eV": -0.3}, "La 4f": {"electrons_per_atom": 0.1, "centre_eV": -1.13, "lower_mark_eV": -3.7, "upper_mark_eV": -0.2}, "Ge 4s": {"electrons_per_atom": 1.4, "centre_eV": -7.95, "lower_mark_eV": -9.1, "upper_mark_eV": -6.3}, "Ge 4p": {"electrons_per_atom": 2.9, "centre_eV": -1.86, "lower_mark_eV": -3.7, "upper_mark_eV": -0.7}}, "states_at_the_fermi_level_per_eV_per_atom": 0.54, "mean_states_per_eV_per_atom_in_ranges_from_the_fermi_level": {"−1.5 to 0 eV": 0.87, "−0.3 to 0 eV": 0.7, "0 to 0.3 eV": 0.76, "0 to 1.5 eV": 0.87}, "shares_at_the_fermi_level_percent": {"La 5d": 76, "Ge 4p": 12, "La 4f": 6, "Ge 4s": 1, "the rest": 6}, "states_at_the_fermi_level_per_eV_per_atom_of_its_element": {"La 5d": 0.68, "La 4f": 0.053, "Ge 4s": 0.01, "Ge 4p": 0.16}}, "ground_state": {"method": "r²SCAN", "program": "our DFT code", "energy_above_hull_meV_per_atom": 67, "magnetic_order": "ferromagnetic", "kind_of_order_is_decided_in_this_method": null}, "notes_on_the_results": {"notes": ["Within 1.5 eV of the Fermi level the density of states, per eV and atom and averaged over about 0.1 eV, is highest (1.17) at the upper end of that range. Within 1.5 eV of the Fermi level it is lowest (0.54) at the Fermi level.", "The remaining notes are on the crystal's structure and ground state.", "DFT often gives a metal weak moments that the real one lacks, so this one's may not be real.", "A distortion to a lower symmetry strains the crystal by up to 0.3% and shifts atoms by up to 0.04 Å, which is averaged out in the structure that is given."]}, "run_times": {"this_property": ["Our DFT code, r²SCAN single point with density of states (10 atoms, 200 k-points, 960-point k-mesh for the density of states, spin-polarised): 30 min on 4 vCPUs (Intel Xeon)."]}}